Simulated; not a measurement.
{"formula": "MnPd8Ge2", "space_group": "C2/m", "property": "relaxed structure and formation energy", "method": {"name": "r²SCAN", "program": "dft", "known_error": "On magnetic metals in our tests, it missed measured formation enthalpies by 0.08 eV per atom and volumes by 2% on average. Its competing phases and elements may have used any of our builds. Put on one zero, their energies agreed within 0.13 meV per atom in nine of ten, but about one magnetic run in fifty ended in another state."}, "notes": ["A learned potential took the relaxation's first steps, and DFT finished it. No distortion of lower symmetry was looked for, except any that an order of spins or orbitals brings, so the crystal may be unstable against one.", "The hull is built from a list of measured and predicted phases of these elements, in the same method. Most of those were relaxed by a learned potential and then loosely by DFT, which in a few left the potential's cell as it was.", "In our tests the cohesive energies of 22 transition metals missed by 0.4 eV per atom on average, and a compound carries its elements' errors in proportion.", "The states at the Fermi level are averaged over about 0.1 eV.", "A label such as Pd1 counts that element's sites, in the structure's order.", "Our list of phases has no other structure of this formula, so none was compared.", "r²SCAN can give a metal moments that are too large, or that the real one lacks, and can choose the wrong order."], "caution": "Some of these results are doubtful; see the notes after them.", "values": {"formation_energy_eV_per_atom": -0.396, "energy_above_hull_meV_per_atom": 47, "cohesive_energy_eV_per_atom": 4.38, "band_gap_eV": 0.0, "states_at_fermi_level_per_eV_per_atom": 0.33, "unenhanced_sommerfeld_coefficient_mJ_per_K2_per_mol_of_atoms": 0.78, "density_g_per_cm3": 10.54, "volume_Å3_per_atom": 15.06, "magnetic_order": "antiferromagnetic", "kind_of_order_is_decided_in_this_method": true, "net_moment_μB_per_formula_unit": 0.0, "dimensions_of_bonding": 3, "is_polar": false, "nearest_neighbours_Å": {"Pd–Ge": 2.41, "Mn–Pd": 2.63}, "neighbours": {"Mn": "12 Pd at 2.63 to 3.06 Å [cuboctahedron]", "Pd1": "2 Ge at 2.50 Å, 9 Pd at 2.74 to 3.04 Å and 1 Mn at 2.75 Å", "Pd2": "3 Ge (1 at 2.41 and 2 at 2.73 Å), 1 Mn at 2.63 Å and 8 Pd at 2.75 to 2.89 Å [distorted cuboctahedron]", "Pd3": "3 Ge (1 at 2.53 and 2 at 2.68 Å), 8 Pd at 2.82 to 3.04 Å and 2 Mn at 3.06 Å", "Pd4": "1 Ge at 2.50 Å, 2 Mn at 2.74 Å and 9 Pd at 2.74 to 3.04 Å", "Ge": "9 Pd at 2.41 to 2.73 Å"}, "shortest_distances_of_other_pairs_Å": {"Ge–Ge": 3.7, "Mn–Ge": 3.95}, "lowest_mixture_of_other_formulas": [{"formula": "Pd3Ge", "space_group": "Pnma", "share_of_atoms": 0.727, "formation_energy_eV_per_atom": -0.439, "structure_is_by_analogy": true}, {"formula": "MnPd2", "space_group": "Pnma", "share_of_atoms": 0.273, "formation_energy_eV_per_atom": -0.454, "structure_is_from": "the Materials Project"}], "energy_above_that_mixture_meV_per_atom": 47}, "structure": {"cell": {"a": 14.037, "b": 4.044, "c": 6.33, "beta": 112.77}, "sites": [["Mn", "2a", 0, 0, 0], ["Pd", "4i", 0.0994, 0, 0.4693], ["Pd", "4i", 0.1752, 0, 0.9407], ["Pd", "4i", 0.3308, 0, 0.7465], ["Pd", "4i", 0.4657, 0, 0.2533], ["Ge", "4i", 0.3034, 0, 0.3266]], "relaxed_in": "r²SCAN", "before_relaxation": {"source": "a calculated one from the Alexandria database", "space_group": "C2/m", "cell": {"a": 7.373, "b": 11.145, "c": 4.485, "beta": 107.78}, "sites": [["Mn", "2a", 0, 0, 0], ["Pd", "4g", 0, 0.2333, 0], ["Pd", "4i", 0.3774, 0, 0.1766], ["Pd", "8j", 0.1966, 0.1226, 0.5961], ["Ge", "4h", 0, 0.3191, 0.5]]}}, "notes_on_the_results": {"notes": ["The formation energy is relative to antiferromagnetic δ-Mn (lower in r²SCAN than its usual form), fcc Pd (ferromagnetic in r²SCAN, unlike the real metal; the moments lower that metal by about 10 meV per Pd atom) and diamond Ge.", "Against the structure on which the magnetic orders were first compared, the lowest one's relaxation strains the crystal by up to 13.9% and shifts atoms by up to 0.79 Å."]}, "run_times": {"relaxation_and_ground_state": ["The learned potential PET-OMat, first guess at the structure, which DFT may not use (11 atoms): 8 s on 4 vCPUs (Intel Xeon).", "r²SCAN single point (11 atoms, 54 k-points, spin-polarised): 13 s on 4 vCPUs (Intel Xeon).", "r²SCAN single point, 23 runs (spin-polarised): from 13 s (11 atoms, 288 k-points, light settings) to 3.1 min (22 atoms, 330 k-points) on 16 vCPUs, summing to 17 min.", "r²SCAN relaxation, 5 runs (spin-polarised): from 24 s (11 atoms, 216 k-points, 6 steps) to 4.2 min (22 atoms, 330 k-points, 13 steps) on 16 vCPUs, summing to 10 min.", "r²SCAN single point with band energies, 2 runs (22 atoms, 330 k-points, bands at 185 k-points, spin-polarised): 2.7 to 4.0 min each on 16 vCPUs (Intel Xeon).", "Together these used 9.1 vCPU-hours."]}}